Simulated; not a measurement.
{"formula": "EuGa2Se4", "space_group": "Cccm", "property": "electric field gradients and quadrupole couplings", "method": {"name": "r²SCAN+rVV10", "program": "dft", "known_error": "In our tests on 74 crystals, none a known magnet or with a U, 83 quadrupole couplings lay typically 10% from the measured ones, but small ones can be far off, and in four salts with nearly degenerate d orbitals Fe's Mössbauer splittings were mostly 1.6 to 3 times too large."}, "notes": ["The gradients are for atoms at rest. Vzz is the tensor's principal value of largest size. A coupling is the size of eQVzz/h, for the isotope's tabulated quadrupole moment Q (Stone, IAEA, INDC(NDS)-0833, 2021). A site's number counts its element's sites in the structure's order.", "Spin–orbit coupling is left out, which can move the gradients at and beside Eu. In our tests it moved some heavy elements' by next to nothing, and Bi's in Bi₂Se₃ by over half.", "We haven't compared a gradient at Eu with measurement, so the known error doesn't cover it.", "The gradients are those of the magnetic state, whose order, uneven filling of the orbitals or slight distortion can give a site a gradient or an asymmetry that the structure's symmetry forbids. Where it makes a site's atoms differ, the largest is given. An NQR line leaves out the hyperfine field of that order, which would split it.", "The remaining notes are on the crystal's structure and ground state.", "A real form can lie above another if it is made at high pressure or temperature. DFT can also misrank two forms, as r²SCAN puts rutile above anatase, and hcp Co above bcc.", "r²SCAN can make the volume of a compound of divalent Eu 5% too small.", "r²SCAN puts europium's filled 4f states too high, so the real gap may be much wider than r²SCAN's.", "r²SCAN+rVV10 can choose the wrong magnetic order, or give one to a crystal that really has none."], "caution": "The crystal's structure or ground state is in some doubt; see the notes after the results.", "values": {"sites": {"Eu": {"Vzz_1e21_V_per_m2": 5.23, "asymmetry": 0.6, "isotope": "151Eu", "quadrupole_coupling_size_MHz": 114, "highest_NQR_line_MHz": 32.3}, "Ga": {"Vzz_1e21_V_per_m2": -2.2, "asymmetry": 0.47, "Vzz_axis": "at 25° to its shortest bond (to Se)", "isotope": "69Ga", "quadrupole_coupling_size_MHz": 9.08, "highest_NQR_line_MHz": 4.7}, "Se1": {"Vzz_1e21_V_per_m2": -20.9, "asymmetry": 0.41}, "Se2": {"Vzz_1e21_V_per_m2": -20.9, "asymmetry": 0.49}}}, "structure": {"cell": {"a": 6.267, "b": 10.717, "c": 10.775}, "sites": [["Eu", "4a", 0, 0, 0.25], ["Ga", "8l", 0.0014, 0.2615, 0], ["Se", "8k", 0.25, 0.25, 0.1717], ["Se", "8l", 0.2337, 0.9213, 0]], "relaxed_in": "r²SCAN+rVV10", "starting_structure": "a calculated one from the Materials Project"}, "ground_state": {"method": "r²SCAN+rVV10", "program": "dft", "energy_above_hull_meV_per_atom": 7, "magnetic_order": "antiferromagnetic", "kind_of_order_is_decided_in_this_method": false}, "notes_on_the_results": {"notes": ["By Löwdin's projections, Ga's p orbital along the axis of Vzz holds 0.57 electrons, and the two across it 0.57 each on average. These counts move charge from anions to cations, so they compare only between sites with like neighbours, and to about 0.03 electron. In our tests an imbalance of under 0.2 electron followed the gradient poorly.", "The remaining notes are on the crystal's structure and ground state.", "The crystal lies 7 meV per atom above another structure of this formula, a measured one (COD 1537039) in space group Fddd.", "The magnetic order is undecided, since the lowest states are too close to rank with confidence."]}, "run_times": {"this_property": ["r²SCAN+rVV10 single point with electric field gradients, 2 runs (28 atoms, spin-polarised): 59 s (72 k-points) and 97 s (160 k-points) on 16 vCPUs (AMD EPYC).", "r²SCAN+rVV10 single point (28 atoms, 128 k-points, spin-polarised): 2.3 min on 16 vCPUs (AMD EPYC).", "Together these used 78 vCPU-minutes."]}}